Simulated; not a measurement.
{"formula": "Ba4Fe2PtO10", "space_group": "Cmce", "property": "refractive index and optical absorption", "method": {"name": "r²SCAN+U by independent particles, moved to HSE06's gap, without excitons, local fields, phonons or spin–orbit coupling", "program": "dft", "known_error": "We have no test on magnets, and in our tests on 54 other crystals with direct gaps over 1.2 eV, it missed the refractive index measured below the gap by 3% on average."}, "notes": ["In a magnet one shift for all transitions is crude, and those within an ion's own shell, which colour many such crystals, are missing. If p, d or f levels of Pt form a band edge, spin–orbit coupling mixes them, which can brighten a weak or forbidden transition, though not one that parity forbids, and can shrink the spread between polarisations.", "Spin–orbit coupling, which is left out, may change the gap and this spectrum.", "HSE06 can hold up moments and open a false gap in a compound that is really a metal, as many with one d electron or a mixed valence are.", "The onsets share the error of HSE06's gap. In our tests on 44 magnetic insulators of 3d metals, HSE06 missed the measured gap, mostly an edge of absorption, by 0.7 eV on average, and was usually too wide.", "Coordinates of k are in the reciprocal axes of the conventional cell.", "The remaining notes are on the crystal's structure and ground state.", "In our tests on oxides, the gap in r²SCAN with a U missed measured ones by 0.5 eV on average, and was about as often too wide as too narrow.", "r²SCAN+U can choose the wrong magnetic order, or give one to a crystal that really has none."], "caution": "The crystal's structure or ground state is in some doubt; see the notes after the results.", "structure": {"cell": {"a": 5.764, "b": 13.171, "c": 13.132}, "sites": [["Ba", "8f", 0, 0.0313, 0.3601], ["Ba", "8f", 0, 0.2389, 0.1116], ["Fe", "8f", 0, 0.1331, 0.8443], ["Pt", "4a", 0, 0, 0], ["O", "8e", 0.25, 0.3759, 0.25], ["O", "8f", 0, 0.0267, 0.151], ["O", "8f", 0, 0.2296, 0.3443], ["O", "16g", 0.2266, 0.1103, 0.9632]], "relaxed_in": "r²SCAN+U (U = 2.5 eV on Fe)", "starting_structure": "a guess, made by putting other elements into another crystal's structure, and relaxing or resizing it with learned potentials"}, "values": {"refractive_index_at_long_wavelengths": 2.98, "electronic_permittivity": 8.94, "refractive_index_at_589_nm": 2.13, "refractive_index_at_589_nm_by_polarisation": {"along a": 1.79, "along b": 2.72, "along c": 1.87}, "birefringence_at_long_wavelengths": 0.621, "birefringence_at_589_nm": 0.923, "abbe_number": null, "onset_of_direct_absorption_at_1_per_μm_eV": 0.94, "onset_above_band_gap_eV": 0.02, "onset_of_direct_absorption_at_10_per_μm_eV": 1.0, "direct_absorption_at_589_nm_per_μm": 19, "efficiency_of_an_ideal_solar_cell_0.5_μm_thick_by_direct_absorption_percent": 30.0}, "ground_state": {"method": "r²SCAN+U", "program": "dft", "energy_above_hull_meV_per_atom": 0, "magnetic_order": "ferromagnetic", "kind_of_order_is_decided_in_this_method": false}, "notes_on_the_results": {"notes": ["Every transition is moved up by 0.46 eV, which makes the least direct gap 0.94 eV, as in HSE06. That is also its band gap, to within 0.02 eV.", "The transition across r²SCAN+U's least direct gap, at a point near k = (0, 0.45, 0), is weak: its Kane energy 2|p|²/m is 0.16 eV, as a mean over polarisations (0.00 along a, 0.00 along b and 0.48 along c). No transition at that point up to 3.0 eV higher has a mean Kane energy of 1 eV. But absorption is strong just above that gap, so the transition across the least direct gap doesn't describe the edge.", "Some polarisation reaches 1 per μm at 0.94 eV, and at 1.10 eV all of them do, a spread of 0.16 eV. By axis, it is first reached at 0.95 eV along a, 1.10 eV along b and 0.94 eV along c.", "Up to 8 eV, the mean ε₂, smoothed by 0.1 eV, has 5 peaks, of which the lowest in energy and the most prominent are 12 at 1.1 eV, 3.3 at 2.1 eV, 3.9 at 5.2 eV and 5.3 at 6.7 eV.", "Light of 589 nm lies above the direct gap, so the index there is the real part of a complex one, which we haven't tested and which can change fast with the wavelength. The mean index doesn't rise from 656 nm to 486, where it is 2.30 and 2.05, so it has no Abbe number.", "The mean indices, the absorption, its onsets and the efficiency are from n and k averaged over the three principal polarisations, whose permittivities are the eigenvalues of the complex tensor. The electronic permittivity is the mean of those eigenvalues in the static limit, and so needn't be the mean index squared. At 589 nm the three polarisations have indices of 1.79, 1.87 and 2.72, and coefficients 4πk/λ of 26, 29 and 2.3 per μm. Where the polarisations differ much, a real film or powder can be far from their mean, depending on its grains' size and orientation.", "Sunlight (AM1.5G) offers 52.0 mA/cm² above the band gap of 0.92 eV, of which a film 500 nm thick on a mirror, with no reflection at its front, absorbs 51.3. With only the radiative loss of a perfect absorber with that gap, a film's efficiency would be 30.0%.", "The remaining notes are on the crystal's structure and ground state.", "The magnetic order is undecided, since the lowest states are too close to rank with confidence.", "The gap depends on the order: in r²SCAN+U and on the same k-points, another state, with opposed spins and no net moment, has a gap that is 0.07 eV wider."]}, "run_times": {"this_property": ["HSE06 single point with band energies, 2 runs (34 atoms, 24 k-points, bands at 5 k-points, spin-polarised): 87 s each on 32 vCPUs (AMD EPYC).", "PBEsol+U single point, 2 runs (34 atoms, 12 k-points, spin-polarised): 17 to 21 s each on 4 vCPUs (AMD EPYC).", "PBEsol+U search for the lowest filling of the orbitals (34 atoms, 12 k-points, spin-polarised, light settings): 28 s on 4 vCPUs (AMD EPYC).", "r²SCAN+U single point with independent-particle optics (34 atoms, 80 k-points, 40-point k-mesh for the optics, 333 bands, k·p interpolation between the k-points, spin-polarised): 2.0 min on 16 vCPUs (AMD EPYC).", "r²SCAN+U single point with independent-particle optics (34 atoms, 80 k-points, 1 k-point for the optics, 110 empty bands, spin-polarised): 82 s on 16 vCPUs (AMD EPYC).", "Together these used 2.5 vCPU-hours."]}}